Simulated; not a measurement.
{"formula": "Cs4K3NaF8", "space_group": "R-3m", "property": "electric field gradients and quadrupole couplings", "method": {"name": "r²SCAN", "program": "dft", "known_error": "In our tests on 74 crystals, 83 quadrupole couplings of various elements lay typically 10% from the measured ones, and within 25% four times in five, though small ones can be far off."}, "notes": ["The gradients are for atoms at rest. Vzz is the tensor's principal value of largest size. A coupling is the size of eQVzz/h, for the isotope's tabulated quadrupole moment Q (Stone, IAEA, INDC(NDS)-0833, 2021). A site's number counts its element's sites in the structure's order.", "The remaining notes are on the crystal's structure and ground state.", "The gap of a halide in r²SCAN is typically 25 to 35% too narrow, by our tests."], "values": {"sites": {"Cs1": {"Vzz_1e21_V_per_m2": -6.78, "asymmetry": 0.0, "isotope": "133Cs", "quadrupole_coupling_size_MHz": 0.562, "highest_NQR_line_MHz": 0.12}, "Cs2": {"Vzz_1e21_V_per_m2": -11.5, "asymmetry": 0.38, "isotope": "133Cs", "quadrupole_coupling_size_MHz": 0.953, "highest_NQR_line_MHz": 0.201}, "K": {"Vzz_1e21_V_per_m2": 2.29, "asymmetry": 0.33, "isotope": "39K", "quadrupole_coupling_size_MHz": 3.34, "highest_NQR_line_MHz": 1.7}, "Na": {"Vzz_1e21_V_per_m2": 0.48, "asymmetry": 0.0, "Vzz_axis": "along c", "isotope": "23Na", "quadrupole_coupling_size_MHz": 1.22, "highest_NQR_line_MHz": 0.608}, "F1": {"Vzz_1e21_V_per_m2": 0.0}, "F2": {"Vzz_1e21_V_per_m2": 1.42, "asymmetry": 0.02}}}, "structure": {"cell": {"a": 7.871, "c": 19.567}, "sites": [["Cs", "3a", 0, 0, 0], ["Cs", "9e", 0.5, 0, 0], ["K", "9d", 0.5, 0, 0.5], ["Na", "3b", 0, 0, 0.5], ["F", "6c", 0, 0, 0.2386], ["F", "18h", 0.16, 0.84, 0.5702]], "relaxed_in": "r²SCAN", "starting_structure": "a calculated one from the Alexandria database"}, "ground_state": {"method": "r²SCAN", "program": "dft", "energy_above_hull_meV_per_atom": 57, "magnetic_order": "none"}, "notes_on_the_results": {"notes": ["At F1, Vzz is under 0.005 in size, and is counted as zero."]}, "run_times": {"this_property": ["r²SCAN single point with electric field gradients (16 atoms, 5×5×5 k-mesh): 30 s on 4 vCPUs (Intel Xeon)."]}}